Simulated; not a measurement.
{"formula": "ZnB12O14(OH)10", "space_group": "P2_1/c", "property": "relaxed structure and ground state", "method": {"name": "rVV10", "program": "VASP 6.6.1", "in_general": "The crystal is relaxed with density functional theory in VASP, a plane-wave PAW code, using rVV10, a nonlocal van der Waals functional, with spin. DFT starts from a learned potential's guess (PET-MAD or PET-OMat) where that lies near the starting structure, and from the starting structure too where the guess goes far. A few collinear magnetic orders are tried wherever a moment survives, and the relaxation keeps the starting symmetry unless such an order lowers it. All this is at 0 K, for perfectly ordered crystals, without zero-point energy, spin–orbit coupling or a Hubbard U. VASP gives the energies, forces and stresses, and our own optimiser moves the atoms and the cell, with the stress corrected for the finite cutoff."}, "structure": {"cell": {"a": 11.57, "b": 8.592, "c": 8.74, "beta": 102.45}, "sites": [["Zn", "2a", 0, 0, 0], ["H", "4e", 0.1825, 0.1164, 0.3493], ["H", "4e", 0.2121, 0.6419, 0.5048], ["H", "4e", 0.2629, 0.5946, 0.0636], ["H", "4e", 0.3232, 0.2243, 0.7024], ["H", "4e", 0.4103, 0.0967, 0.9307], ["B", "4e", 0.0201, 0.2467, 0.7509], ["B", "4e", 0.0865, 0.5193, 0.204], ["B", "4e", 0.1471, 0.2021, 0.557], ["B", "4e", 0.2828, 0.04, 0.1383], ["B", "4e", 0.3485, 0.6029, 0.8924], ["B", "4e", 0.4734, 0.5982, 0.7061], ["O", "4e", 0.0119, 0.0774, 0.7683], ["O", "4e", 0.0505, 0.2143, 0.101], ["O", "4e", 0.0835, 0.6769, 0.2223], ["O", "4e", 0.1307, 0.2005, 0.3823], ["O", "4e", 0.1605, 0.457, 0.1159], ["O", "4e", 0.1881, 0.5354, 0.5234], ["O", "4e", 0.2656, 0.2156, 0.1181], ["O", "4e", 0.2742, 0.0032, 0.3012], ["O", "4e", 0.3251, 0.6573, 0.0304], ["O", "4e", 0.3987, 0.0019, 0.1095], ["O", "4e", 0.4206, 0.1407, 0.8293], ["O", "4e", 0.4484, 0.8448, 0.3443]], "relaxed_in": "rVV10", "starting_structure": "a measured one from the Crystallography Open Database", "before_relaxation": {"space_group": "P2_1/c", "cell": {"a": 11.562, "b": 8.581, "c": 8.677, "beta": 102.61}, "sites": [["Zn", "2a", 0, 0, 0], ["H", "4e", 0.1726, 0.133, 0.361], ["H", "4e", 0.201, 0.619, 0.493], ["H", "4e", 0.2822, 0.594, 0.0649], ["H", "4e", 0.3103, 0.233, 0.683], ["H", "4e", 0.4172, 0.1012, 0.911], ["B", "4e", 0.0218, 0.2497, 0.7535], ["B", "4e", 0.0848, 0.5156, 0.2047], ["B", "4e", 0.147, 0.2046, 0.5599], ["B", "4e", 0.2821, 0.0395, 0.1416], ["B", "4e", 0.3512, 0.5973, 0.8976], ["B", "4e", 0.4724, 0.596, 0.7087], ["O", "4e", 0.0118, 0.0806, 0.7706], ["O", "4e", 0.0515, 0.2113, 0.1034], ["O", "4e", 0.0814, 0.6727, 0.2213], ["O", "4e", 0.1302, 0.2005, 0.3848], ["O", "4e", 0.1601, 0.4531, 0.1195], ["O", "4e", 0.1858, 0.5353, 0.5293], ["O", "4e", 0.2643, 0.2136, 0.1195], ["O", "4e", 0.2756, 0.0048, 0.3054], ["O", "4e", 0.3314, 0.6498, 0.037], ["O", "4e", 0.3965, 0.0004, 0.111], ["O", "4e", 0.4225, 0.1394, 0.8262], ["O", "4e", 0.4498, 0.8497, 0.3487]]}}, "values": {"volume_Å3_per_atom": 9.02, "density_g_per_cm3": 2.31, "formation_energy_eV_per_atom": -2.015, "band_gap_eV": 5.55, "least_direct_gap_eV": 5.55, "magnetic_order": "none"}, "measured": ["The calculation began from the structure of COD 1562654 (Yang et al., Journal of Solid State Chemistry, 2013, doi:10.1016/j.jssc.2013.02.017)."], "notes_on_the_results": {"notes": ["Relaxed ZnB₁₂O₁₄(OH)₁₀: space group P2_1/c, 94 atoms in the primitive cell, 9.02 Å³ per atom, 2.31 g/cm³", "Neighbours: Zn has 6 O (2 at 2.07 and 4 at 2.16 Å) [ZnO₆ octahedron, angles 82 to 98°]. H1 and H4 have 1 O at 1.02 Å, and face 1 O at 1.56 to 1.57 Å (O–H···O 173 to 175°). H2 has 1 O at 0.98 Å, and faces 1 O at 2.15 Å (O–H···O 157°). H3 and H5 have 1 O at 0.99 Å, and face 1 O at 1.79 to 1.80 Å (O–H···O 172 to 175°). B1, B3 and B4 have 4 O at 1.43 to 1.59 Å. B2, B5 and B6 have 3 O at 1.36 to 1.40 Å. O1 and O2 have 2 B at 1.40 to 1.47 Å (118 to 119° apart) and 1 Zn at 2.07 to 2.16 Å. O3, O5, O8, O10 and O12 have 2 B at 1.36 to 1.48 Å (119 to 122° apart). O4 and O7 have 1 H at 1.02 Å and 2 B at 1.50 to 1.59 Å (B–O–B 126 to 130°). O6 has 1 H at 0.98 Å, 1 B at 1.47 Å and 1 Zn at 2.16 Å (B–O–Zn 126°). O9 and O11 have 1 H at 0.99 Å and 1 B at 1.37 to 1.38 Å.", "The strongest bonds, judged by their lengths, form layers, and the shortest contact between those is H–O at 1.57 Å. Between atoms other than H it is O–O at 2.59 Å.", "DFT ends in this structure both from the starting structure and from a learned potential's guess.", "Formation energy: −2.015 eV per atom, from hcp Zn (space group P6_3/mmc), H₂ molecules, α-rhombohedral B (space group R-3m) and O₂ molecules.", "Magnetism: no moments survive from a start with parallel spins.", "Band gap (rVV10): 5.55 eV, direct, at Γ. The valence bands are as high at the zone-boundary point k = (0.5, 0, 0), to within 0.01 eV. Here k is in the reciprocal axes of the conventional cell."]}, "run_times": {"this_calculation": ["The learned potential PET-MAD, first guess at the structure, which DFT may not use (94 atoms): 59 s on 4 vCPUs (AMD EPYC).", "VASP, rVV10 single point, 2 runs (94 atoms, 8 k-points, spin-polarised, light settings): 8.7 to 11 min each on 32 vCPUs (AMD EPYC).", "The learned potential PET-OMat, finite-difference Hessian to precondition DFT's relaxation, 3 runs (94 atoms): 35 to 46 s each on 4 vCPUs (AMD EPYC), summing to 2.1 min.", "VASP, rVV10 relaxation, 3 runs (94 atoms): from 37 min (24 k-points, 3 steps) to 54 min (4 k-points, 18 steps) on 32 vCPUs (AMD EPYC), summing to 2.2 h.", "VASP, rVV10 single point with band energies (94 atoms, 12 k-points, bands at 59 k-points): 38 min on 32 vCPUs (AMD EPYC).", "Together these used 101 vCPU-hours."]}}